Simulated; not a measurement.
{"formula": "Pd3Pt2Sb", "space_group": "Cmmm", "property": "Bader charges", "method": {"name": "r²SCAN, with Bader's analysis of the density", "program": "our DFT code", "known_error": "In our tests on over 100 crystals, our DFT code's and VASP's mean charges of an element differed by 0.01 e in the median, and by about 0.3 e at most, in perchlorates, where our DFT code's match a calculation with all the electrons."}, "notes": ["Sites are numbered by element in the order of the structure's list, and are given only where an element's atoms differ by 0.05 e or more.", "A Bader charge is not an oxidation state: in a salt it's usually smaller, and in an alloy it also counts how the atoms share the space.", "Our own script averages the atoms' charges, and gives any maximum of the density on a bond between two like atoms of a non-metal or metalloid to those atoms.", "Electrons between the atoms, as in an electride, count as an atom's unless the density has a maximum there.", "The values leave out spin–orbit coupling."], "structure": {"cell": {"a": 4.101, "b": 11.552, "c": 4.007}, "sites": [["Pd", "2a", 0, 0, 0], ["Pd", "4j", 0, 0.1659, 0.5], ["Pt", "4i", 0, 0.3335, 0], ["Sb", "2c", 0.5, 0, 0.5]], "relaxed_in": "r²SCAN", "starting_structure": "a calculated one from the Alexandria database"}, "values": {"mean_charges_e": {"Pd": -0.06, "Pt": -0.35, "Sb": 0.88}, "charges_of_unlike_sites_e": {"Pd1": -0.11, "Pd2": -0.03}, "mean_basin_volumes_Å3": {"Pd": 14.8, "Pt": 17.4, "Sb": 15.7}}, "ground_state": {"method": "r²SCAN", "program": "our DFT code", "energy_above_hull_meV_per_atom": 28, "magnetic_order": "none"}, "run_times": {"this_property": ["Our DFT code, r²SCAN single point with Bader charges (6 atoms, 864 k-points): 25 s on 4 vCPUs (AMD EPYC)."]}}